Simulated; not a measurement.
{"formula": "TaS2", "space_group": "P6_3/mmc", "property": "phonon-limited electrical resistivity", "method": {"name": "An attempt at harmonic phonons and their coupling to the electrons by linear response in r²SCAN, without spin–orbit coupling", "program": "dft", "known_error": "In our tests, several metals that have been made had an imaginary phonon in PBEsol, and of the 48 that didn't, three had one in r²SCAN."}, "notes": ["The run wasn't on the structure given, but on the one to which it relaxes again in r²SCAN without dispersion forces or moments.", "The remaining notes are on the crystal's structure and ground state.", "The magnetic orders were compared without spin–orbit coupling, which is strong on Ta, and can change which is lowest."], "caution": "The crystal's structure or ground state is in some doubt; see the notes after the results.", "structure": {"cell": {"a": 3.326, "c": 13.351}, "sites": [["Ta", "2c", "1/3", "2/3", 0.25], ["S", "4e", 0, 0, 0.1334]], "relaxed_in": "r²SCAN+rVV10", "starting_structure": "a calculated one from the Materials Project"}, "values": {"resistivity_300K_microohm_cm": null}, "ground_state": {"method": "r²SCAN+rVV10", "program": "dft", "energy_above_hull_meV_per_atom": 26, "magnetic_order": "ferromagnetic", "kind_of_order_is_decided_in_this_method": false}, "notes_on_the_results": {"notes": ["No value is given. The ground state has moments, which a run in PBEsol didn't keep, and this calculation is of the crystal without them.", "In r²SCAN it has an imaginary harmonic phonon, of 7.8i meV at q = (0.5, 0, 0) in the reciprocal axes of the cell that is given. The crystal may distort, or be held by its atoms' own motion, or the functional may be wrong. In that phonon, Ta has 63% of the atoms' mean square displacement and S 37%. That displacement is 72% in the plane of a and b and 28% along c. Of the mean square motion between Ta and its nearest neighbours (S), 3% is along the bonds and the rest across them.", "The remaining notes are on the crystal's structure and ground state.", "The crystal's relaxation moved far from the starting structure.", "The crystal lies 26 meV per atom above another structure of this formula, a measured one (COD 9007815) in space group P6_3/mmc too but with its atoms arranged differently.", "The magnetic order is undecided, since the lowest states are too close to rank with confidence. DFT often gives a metal weak moments that the real one lacks, so this one's may not be real.", "Spin–orbit coupling takes the ground state's largest spin moment from 0.31 to 0.18 μB."]}, "run_times": {"this_property": ["r²SCAN single point (6 atoms, 98 k-points): 6 s on 4 vCPUs (Intel Xeon).", "r²SCAN relaxation (6 atoms, 363 k-points, 6 steps): 15 s on 4 vCPUs (Intel Xeon).", "r²SCAN relaxation (6 atoms, 900 k-points, 4 steps): 9 s on 16 vCPUs (Intel Xeon).", "r²SCAN DFPT electron–phonon coupling with its ground state, Boltzmann resistivity and Eliashberg equations, stopped early after an imaginary phonon (6 atoms, 128 k-points, 16-point q-mesh): 68 s on 16 vCPUs (Intel Xeon).", "Together these used 22 vCPU-minutes."]}}